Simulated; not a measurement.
{"formula": "BaZnOS", "space_group": "Pca2_1", "property": "refractive index and optical absorption", "method": {"name": "r²SCAN by independent particles, moved to HSE06's gap, without excitons, local fields, phonons or spin–orbit coupling", "program": "dft", "known_error": "In our tests on 54 crystals with direct gaps over 1.2 eV, it missed the refractive index measured below the gap by 3% on average, while Abbe numbers were about a quarter too high, and absorption near the edge was often only half the measured."}, "notes": ["The onsets share the error of HSE06's gap. In our tests on 150 semiconductors to which it gave 1 to 4 eV, HSE06 missed the measured gap by 0.3 eV on average, and was up to about 1 eV too narrow in ionic ones.", "The remaining notes are on the crystal's structure and ground state.", "The gap of an oxide of Zn, Cd, In or tetravalent Sn in r²SCAN is often half the real one."], "values": {"refractive_index_at_long_wavelengths": 2.09, "electronic_permittivity": 4.38, "refractive_index_at_589_nm": 2.17, "refractive_index_at_589_nm_by_polarisation": {"along a": 2.14, "along b": 2.2, "along c": 2.18}, "birefringence_at_long_wavelengths": 0.05, "birefringence_at_589_nm": 0.066, "abbe_number": 17, "onset_of_direct_absorption_at_1_per_μm_eV": 3.1, "onset_above_band_gap_eV": 0.04, "onset_of_direct_absorption_at_10_per_μm_eV": 4.05, "direct_absorption_at_589_nm_per_μm": 0, "efficiency_of_an_ideal_solar_cell_0.5_μm_thick_by_direct_absorption_percent": 3.4}, "structure": {"cell": {"a": 6.295, "b": 8.907, "c": 6.024}, "sites": [["Ba", "4a", 0.0216, 0.1988, 0], ["Zn", "4a", 0.0953, 0.5748, 0.0269], ["O", "4a", 0.1291, 0.535, 0.362], ["S", "4a", 0.0239, 0.836, 0.0019]], "relaxed_in": "r²SCAN", "starting_structure": "a calculated one from the Open Quantum Materials Database"}, "ground_state": {"method": "r²SCAN", "program": "dft", "energy_above_hull_meV_per_atom": 96, "magnetic_order": "none"}, "notes_on_the_results": {"notes": ["Every transition is moved up by 0.76 eV, which makes the least direct gap 3.06 eV, as in HSE06. That is also its band gap.", "The transition across r²SCAN's least direct gap, at Γ, is allowed: its Kane energy 2|p|²/m is 2.58 eV, as a mean over polarisations (0.00 along a, 6.1 along b and 1.6 along c). That is summed over the 2 transitions within about 0.03 eV of the lowest. Another strong transition lies only 0.11 eV higher, and isn't counted.", "Some polarisation reaches 1 per μm at 3.06 eV, and at 3.20 eV all of them do, a spread of 0.13 eV. By axis, it is first reached at 3.20 eV along a, 3.06 eV along b and 3.16 eV along c.", "Up to 10 eV, the mean ε₂, smoothed by 0.1 eV, has a peak of 6.6 at 8.0 eV.", "Sunlight (AM1.5G) offers 1.6 mA/cm² above the band gap of 3.06 eV, of which a film 500 nm thick on a mirror, with no reflection at its front, absorbs 1.4. With only the radiative loss of a perfect absorber with that gap, a film's efficiency would be 3.4%.", "The remaining notes are on the crystal's structure and ground state.", "The crystal lies 96 meV per atom above another structure of this formula, a measured one (COD 4310117) in space group Cmcm."]}, "run_times": {"this_property": ["HSE06 single point with band energies (16 atoms, 36 k-points, bands at 4 k-points): 39 s on 16 vCPUs (Intel Xeon).", "r²SCAN single point with independent-particle optics (16 atoms, 72 k-points, 36-point k-mesh for the optics, 153 bands, k·p interpolation between the k-points): 54 s on 4 vCPUs (AMD EPYC).", "r²SCAN single point with independent-particle optics (16 atoms, 72 k-points, 1 k-point for the optics, 47 empty bands): 28 s on 4 vCPUs (AMD EPYC).", "Together these used 16 vCPU-minutes."]}}